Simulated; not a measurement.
{"formula": "BaNiGa6", "space_group": "P4/mmm", "property": "optical response and colour of a metal", "method": {"name": "r²SCAN", "program": "dft", "known_error": "In our tests on 21 metals, its reflectance near 633 nm missed the measured one by 4 percentage points in the median, but by 19 to 28 in copper, TiN and AuAl₂, and in an earlier test by 38 in VN."}, "notes": ["The spectrum is that of independent particles, without local fields or spin–orbit coupling. The free electrons' damping isn't calculated, but taken as 0.1 eV. The transitions between bands are smeared by 0.1 eV, and their lifetimes, which would smooth peaks and dips, are left out.", "A reflectance is a flat surface's at normal incidence, and the colour is that of its mirror reflection in daylight. They and ε are means over polarisations. The film is free-standing and has that mean ε, and the sunlight is AM1.5G. The sphere is far smaller than the wavelength, and a value for a range is a mean over photon energy. The dip is the lowest clear local minimum from 390 to 750 nm, and its place is only rough.", "The lowest plasmon is taken as the first energy at which ε₁ rises through zero with an ε₂ under 2, or under 5 if that zero is sharp. The strongest peak of energy loss can lie far higher. Over 8 eV ε₁ often grazes zero, so the plasmon can be many eV wide, and another zero could have counted. Its energy hasn't been tested against measurement."], "values": {"unscreened_plasma_energy_of_free_electrons_eV": 5.06, "least_unscreened_plasma_energy_over_polarisations_eV": 3.35, "polarisation_of_plasmon_and_onset": "across c", "lowest_plasmon_eV": 12.77, "interband_onset_eV": null, "reflectance_percent": {"450 nm": 57, "550 nm": 50, "633 nm": 53, "650 nm": 53}, "permittivity_at_633_nm": {"ε1": -0.64, "ε2": 19}, "dip_in_reflectance": {"wavelength_nm": 520, "reflectance_percent": 49}, "interband_ε2": {"0.5 eV": 66, "0.75 eV": 55, "1 eV": 35, "1.25 eV": 25, "1.5 eV": 18, "2 eV": 19, "3 eV": 23, "5 eV": 7.0}, "plasmonic_quality_−ε1/ε2_at_633_nm": 0.03, "colour_CIELAB": {"L*": 77, "a*": 5, "b*": -6, "C*": 7}, "sunlight_absorbed_by_an_opaque_piece_percent": 38, "daylight_through_a_10_nm_film_percent": 24, "width_of_hyperbolic_range_eV": 0.0, "absorption_of_a_small_sphere_in_water_um2_per_um3": {"400 to 700 nm": 12, "700 to 1350 nm": 5.8}, "mean_interband_ε2_from_800_to_2500_nm": 38}, "structure": {"cell": {"a": 4.354, "c": 8.075}, "sites": [["Ba", "1a", 0, 0, 0], ["Ni", "1b", 0, 0, 0.5], ["Ga", "2h", 0.5, 0.5, 0.1597], ["Ga", "4i", 0, 0.5, 0.3417]], "relaxed_in": "r²SCAN", "starting_structure": "a calculated one from the Open Quantum Materials Database"}, "ground_state": {"method": "r²SCAN", "program": "dft", "energy_above_hull_meV_per_atom": 44, "magnetic_order": "none"}, "notes_on_the_results": {"notes": ["The free electrons' plasma energy is 5.06 eV (5.7 across c and 3.3 along c). The plasmon is given for light polarised across c, where the crystal conducts best. That polarisation's ε₁ first rises through zero at 1.64 eV, but with an ε₂ of 19 that is too damped to count as a plasmon. The lowest zero that is sharp, or has little loss, is the plasmon at 12.77 eV.", "Up to 8 eV, the mean ε₂ of the transitions between bands has a local peak of 24 at 2.8 eV. For light polarised across c, the ε₂ of the transitions between bands is already over 1 at 0.3 eV, the lowest energy that is looked at, so no onset is given. A clear window, in which it stays under 1 just above the plasmon, is looked for only where the plasmon lies under 5 eV.", "At 633 nm, by axis, ε is −3.0 + 22i across c and 4.0 + 13i along c. Depending on the polarisation, it reflects 58% across c and 43% along c, a contrast of 15 points.", "The absorption of a small sphere of it in water has no strong, clear peak between 0.5 and 5 eV, but rises to 68 μm² per μm³ by 5 eV. The sphere's plasmon needs ε₁ near −3.5 and a small ε₂.", "From 1.81 eV to 2.31 eV, ε₁ is negative for one polarisation and positive for another, and that is the widest of several such stretches. But to count as hyperbolic it has to be larger in size than ε₂ in both, and no such range is 0.05 eV wide. Within that stretch it comes nearest at 2.12 eV, where ε is −3.5 + 20i across c and 7.8 + 14i along c."]}, "run_times": {"this_property": ["r²SCAN single point with independent-particle optics (8 atoms, 384 k-points, 192-point k-mesh for the optics, 109 bands, k·p interpolation between the k-points): 1.7 min on 4 vCPUs (AMD EPYC)."]}}